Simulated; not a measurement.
{"formula": "Rb2NaInP2", "space_group": "Ibam", "property": "effective masses", "method": {"name": "r²SCAN+rVV10 without spin–orbit coupling or phonons, as the bare bands' conductivity masses, averaged over each edge's carriers at 300 K", "program": "The DFT code and BoltzTraP2 26.3.1", "known_error": "In our tests against HSE06 with spin–orbit coupling, r²SCAN's mean masses were 8% off for the electrons of 12 semiconductors and 13% off for the holes of nine, which were mostly too light."}, "notes": ["A carrier's mass is the harmonic mean over directions.", "The distance to the next band is the least at one k-point, among the states within 0.1 eV of the edge.", "Coordinates of k are in the reciprocal axes of the conventional cell.", "The remaining notes are on the crystal's structure and ground state.", "The gap in r²SCAN+rVV10 is typically 20 to 30% too narrow, by our tests."], "values": {"electron_mass_mₑ": 0.2, "electron_masses_by_direction_mₑ": {"along c": 0.18, "along a": 0.2, "along b": 0.2}, "electron_density_of_states_mass_mₑ": 0.19, "effective_density_of_conduction_states_at_300_K_per_cm3": 2.1e+18, "conduction_bottom_at": "Γ", "distance_to_the_next_conduction_band_eV": 0.39, "hole_mass_mₑ": 1.3, "hole_masses_by_direction_mₑ": {"along a": 0.58, "along c": 1.9, "along b": 7.5}, "hole_density_of_states_mass_mₑ": 1.9, "effective_density_of_valence_states_at_300_K_per_cm3": 6.5e+19, "valence_top_at": "zone-boundary point k = (0, 1, 0)", "distance_to_the_next_valence_band_eV": 0.08}, "structure": {"cell": {"a": 6.707, "b": 15.377, "c": 6.661}, "sites": [["Rb", "8j", 0.2326, 0.1763, 0], ["Na", "4a", 0, 0, 0.25], ["In", "4b", 0.5, 0, 0.25], ["P", "8j", 0.2153, 0.4057, 0]], "relaxed_in": "r²SCAN+rVV10", "starting_structure": "a calculated one, made by putting other elements into a structure from the Materials Project or the Crystallography Open Database and relaxing it with the learned potential PET-OMat"}, "ground_state": {"method": "r²SCAN+rVV10", "program": "dft", "energy_above_hull_meV_per_atom": 0, "magnetic_order": "none"}, "run_times": {"this_property": ["r²SCAN+rVV10 single point with band energies, 6 runs (12 atoms, 32 k-points): from 6 s (bands at 32 k-points) to 14 s (bands at 320 k-points) on 16 vCPUs (AMD EPYC), summing to 64 s.", "BoltzTraP2, band interpolation and Boltzmann transport (12 atoms, 5 bands, 620 irreducible k-points): 11 s on 4 vCPUs (Intel Xeon).", "Together these used 18 vCPU-minutes."]}}